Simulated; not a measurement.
{"formula": "AgIn5Ga4", "space_group": "P4/mmm", "property": "plasma frequency and Fermi velocity", "method": {"name": "r²SCAN", "program": "The DFT code and BoltzTraP2 26.3.1", "known_error": "In our tests on 28 metals, its plasma frequencies missed the measured ones by 13% in the median and were mostly too high, most of all in the magnets Fe and FeSn, at 1.7 and 2.6 times the measured."}, "notes": ["BoltzTraP2 interpolated the bands from 11739 irreducible k-points. The sums over the Fermi surface are at 300 K, without spin–orbit coupling. The plasma frequency is Drude's, unscreened. All electrons are taken to have one mean free path λ, which isn't calculated. Correlations that make electrons heavier are left out."], "structure": {"cell": {"a": 3.173, "c": 21.663}, "sites": [["Ag", "1a", 0, 0, 0], ["In", "1d", 0.5, 0.5, 0.5], ["In", "2h", 0.5, 0.5, 0.0944], ["In", "2h", 0.5, 0.5, 0.2981], ["Ga", "2g", 0, 0, 0.1957], ["Ga", "2g", 0, 0, 0.3984]], "relaxed_in": "r²SCAN", "starting_structure": "a calculated one from the Alexandria database"}, "values": {"plasma_frequency_eV": 8.74, "rms_fermi_velocity_1e5_m_per_s": 12.9, "resistivity_times_mean_free_path_1e-16_ohm_m2": 8.85, "lowest_plasma_frequency_eV": 7.45, "highest_plasma_frequency_eV": 9.32, "resistivity_times_mean_free_path_along_best_axis_1e-16_ohm_m2": 8.01, "resistivity_times_mean_free_path_along_worst_axis_1e-16_ohm_m2": 11.2}, "ground_state": {"method": "r²SCAN", "program": "dft", "energy_above_hull_meV_per_atom": 107, "magnetic_order": "none"}, "notes_on_the_results": {"notes": ["The plasma frequency is 9.32 eV in the ab plane and 7.45 along c, with a root mean square of 8.74. On their own k-mesh, these sums have 0.38 states per eV and atom at the Fermi level.", "The resistivity times λ is 8.01 × 10⁻¹⁶ Ω m² in the ab plane and 11.2 along c, with a harmonic mean of 8.85."]}, "run_times": {"this_property": ["r²SCAN single point with band energies (10 atoms, 196 k-points, bands at 63 k-points): 29 s on 4 vCPUs (AMD EPYC).", "r²SCAN single point with band energies, 21 runs (10 atoms, 196 k-points): from 10 s (bands at 108 k-points) to 54 s (bands at 1,467 k-points) on 16 vCPUs (AMD EPYC), summing to 12 min.", "BoltzTraP2, band interpolation and Boltzmann transport, 5 runs (10 atoms, 11 bands): from 16 s (63 irreducible k-points) to 39 s (1,617 irreducible k-points) on 4 vCPUs (Intel Xeon), summing to 1.8 min.", "BoltzTraP2, band interpolation and Boltzmann transport, 2 runs (10 atoms, 11 bands): 4.3 min (4,500 irreducible k-points) and 12 min (11,739 irreducible k-points) on 32 vCPUs (AMD EPYC).", "Together these used 12 vCPU-hours."]}}